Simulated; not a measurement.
{"formula": "Y2SiO5", "space_group": "C2/c", "property": "point defect", "of": {"defect": "N on O's site", "site": ["O", "8f", 0.0898, 0.4978, 0.1415]}, "method": {"name": "r²SCAN supercell at one k-point, searched from several starting structures in PBEsol, relaxed in VASP, given its energies by single points in our DFT code, corrected for its size, and set against HSE06's band edges, with VASP's changes of energy in a larger supercell of 192 atoms", "program": "VASP 6.6.1 for the supercells' structures, with our DFT code for their energies, our DFT code for the band edges and the permittivity, and pydefect 0.10.1 for the correction", "known_error": "Twenty-four acceptors' levels were 0.26 eV from measured ones on average, and mostly too deep; formation energies were 0.5 eV off for Schottky and Frenkel pairs, nearly all in halides, and a like calculation of neutral oxygen vacancies was 0.8 eV off; those tests had no larger supercell, with which 21 acceptors' error fell from 0.22 to 0.16 eV. All those tests but the oxygen vacancies' had VASP's energies for the supercells, and not our DFT code's. The cells weren't relaxed again in our DFT code, which would usually change the energies only slightly. A capture's relaxation and emission peak are more sensitive to that."}, "notes": ["The remaining notes are on the crystal's structure and ground state.", "The gap in r²SCAN is typically 20 to 30% too narrow, by our tests."], "caution": "Some of these results are doubtful; see the notes after them.", "structure": {"cell": {"a": 14.431, "b": 6.739, "c": 10.426, "beta": 122.2}, "sites": [["Y", "8f", 0.0367, 0.2446, 0.4653], ["Y", "8f", 0.1416, 0.1234, 0.8352], ["Si", "8f", 0.1814, 0.4094, 0.3075], ["O", "8f", 0.0178, 0.0954, 0.8974], ["O", "8f", 0.0898, 0.4978, 0.1415], ["O", "8f", 0.1191, 0.2133, 0.3206], ["O", "8f", 0.2036, 0.1466, 0.6751], ["O", "8f", 0.2005, 0.4319, 0.9371]], "relaxed_in": "r²SCAN", "starting_structure": "a measured one from the Crystallography Open Database"}, "values": {"host_band_gap_eV": 6.51, "stable_charges": null, "transition_levels": [{"charges": "+3/+2", "above_valence_band_eV": 0.7, "below_conduction_band_eV": 5.8}, {"charges": "+2/+1", "above_valence_band_eV": null, "below_conduction_band_eV": null}, {"charges": "+1/0", "above_valence_band_eV": null, "below_conduction_band_eV": null}, {"charges": "0/-1", "above_valence_band_eV": 2.61, "below_conduction_band_eV": 3.9}], "formation_energy_with_fermi_level_at_valence_band_top_eV": {"+3": -1.78, "+2": -1.08, "+1": null, "0": 2.38, "-1": 4.99}, "formation_energy_with_fermi_level_in_mid_gap_eV": 1.74, "growth_for_these_energies": {"favours_the_defect": "most", "chemical_potentials_from_elements_at_0_K_eV": {"N": -1.03, "O": -4.13}, "in_equilibrium_with": ["N₂ gas at 1000 K and 1 bar", "solid Y₂O₃ from the Materials Project", "solid Si₃N₄ from the Materials Project"]}, "unpaired_electrons": {"+3": 2, "+2": 1, "+1": 0, "0": 1, "-1": 0}, "capture_of_a_carrier": {"charge_before": 0, "captures": "electron", "zero_phonon_line_eV": 3.9, "relaxation_energy_eV": 1.3, "mean_phonon_energy_meV": 67, "huang_rhys_factor": null, "classical_barrier_to_nonradiative_capture_eV": null, "emission_peak_if_radiative_eV": 2.6, "emission_width_at_300_K_eV": 0.75}}, "ground_state": {"method": "r²SCAN", "program": "our DFT code", "energy_above_hull_meV_per_atom": 0, "magnetic_order": "none"}, "notes_on_the_results": {"notes": ["Charges from +3 to −1 were calculated, in a supercell of 96 atoms whose images lie 10.4 Å apart. There, at one mean-value k-point, away from Γ, VASP relaxed 98 defect structures with PBEsol, and then, with r²SCAN, the best at each charge that the defect held. A relaxation stops, often at its first step in the second functional, once it is predicted to gain under 4 meV more in the first or 8 meV in the second, and that gain is counted. One that runs out of steps may have up to 50 meV left. The size correction (after Kumagai and Oba) uses a static permittivity of 10.0 to 12.0 by axis. Each of three sites of O had its own search through the charges. The numbers here are for the site O2, on which the defect costs least in r²SCAN, to within 0.05 eV, at a charge of 0. Of the five sites that O has, only three were calculated.", "Aligned by the mean electrostatic potential, HSE06's valence-band top lies 0.76 eV below r²SCAN's, and its conduction-band bottom 0.29 eV above r²SCAN's, whose gap is 5.45 eV with the supercell's settings. Unless it is said below, a deep level stays put while those edges move, so its depth changes by that edge's shift.", "The formation energies and levels are from single points in our DFT code with r²SCAN, at the same k-point, on the structures that VASP relaxed: the perfect cell's and the defect's at charges of +3, +2, +1, 0 and −1. The elements' energies are our DFT code's too, as the chemical potentials are. The structures, the spins, the orbitals that decide which states count, the changes in the larger supercell and the relaxation that follows a capture are VASP's. So are r²SCAN's own gap and band edges above, and the energy by which the perfect crystal traps a carrier, which therefore compares only roughly with the energies here. Any other structure's energy is VASP's, plus the two codes' difference at the nearest of those charges.", "With r²SCAN, VASP also relaxed the states that are stable or nearly so in a larger supercell, of 192 atoms whose images lie 13.5 Å apart, and corrected them likewise. That changed their energies by +0.08 eV at +3, −0.03 eV at +2, −0.10 eV at +1, 0.00 eV at 0 and +0.02 eV at −1. The results include those changes, while the structures, the relaxation that follows a capture and any other state's energy are the first cell's. Counting from the valence-band top, the first cell alone gave (+3/+2) at 0.82 eV; (+2/0) at 1.71 eV; (0/−1) at 2.60 eV. Not all of that is settled. A still larger cell might move (+3/+2) by up to as much again, either way.", "At a charge of −1, it has 1 Si at 1.67 Å and 2 Y at 2.25 to 2.31 Å, where O had 1 Si at 1.63 Å and 2 Y at 2.31 to 2.34 Å. At a charge of 0, with one unpaired electron and 78% of the atoms' spin on one N, it has 1 Si at 1.72 Å and 2 Y at 2.39 to 2.47 Å, where O had 1 Si at 1.63 Å and 2 Y at 2.31 to 2.34 Å. At a charge of +2, with one unpaired electron and 82% of the atoms' spin on one N and one O, it has 1 O at 1.36 Å, 1 Si at 1.81 Å and 2 Y at 2.38 to 2.49 Å, where O had 1 Si at 1.63 Å and 2 Y at 2.31 to 2.34 Å, and lies 0.3 Å off the site, and one O atom has moved 1.6 Å towards the defect's site. At a charge of +3, with two unpaired electrons and 85% of the atoms' spin on one N and one O, it has 1 O at 1.26 Å, where O had 1 Si at 1.63 Å and 2 Y at 2.31 to 2.34 Å (of which 2 Y are now 2.67 to 2.94 Å away and 1 Si is now 1.85 Å away), and lies 0.3 Å off the site, and one O atom has moved 1.5 Å towards the defect's site.", "At a charge of 0 the defect can capture an electron from the conduction-band bottom, which frees 3.90 eV. The atoms then move, by 2.6 amu^½ Å in mass-weighted distance, and give 1.30 eV to phonons, so the emission peaks at 2.60 eV. Of that relaxation, 0.40 eV is the correction for the cell's size, mostly for the ions' polarisation beyond it. The motion and its forces are only those within the cell. By the forces that set off that motion, the phonons' mean energy is 67 meV. That makes the band 0.70 eV wide at half its height in the cold, and 0.75 eV at 300 K. The classical barrier to capture and the Huang–Rhys factor are too sensitive to the small forces that were left on the initial structure to be given. Any error in HSE06's gap passes into these energies. Stiff modes rule the phonons' mean energy, so a Huang–Rhys factor made from it would be a lower bound. The electron is taken from its band's edge, though by this method it first traps itself in this crystal, by 0.25 eV, which would lower the zero-phonon line by as much. In our tests in GaN, this method's emission peaks were 0.15 to 0.9 eV too low.", "The levels on the other sites are only for information, and are from r²SCAN's energies in the first supercell, counted from HSE06's valence-band top. On O3 it costs 0.23 eV less in mid-gap, and has (+3/+2) at 0.57 eV; (+2/0) at 1.38 eV; (0/−1) at 2.31 eV. On O1 it costs 0.51 eV more in mid-gap, and has (+3/+2) at 1.35 eV; (+2/0) at 2.32 eV; (0/−1) at 2.71 eV.", "The closed shell at a charge of +1 came out unstable beside a stable open one, from whose structure it wasn't started. So a lower form or spin of it may have been missed, and its energy and levels aren't settled.", "These numbers aren't settled, and are only for information. The charges that came out stable are +3, +2, 0 and −1. With the Fermi level at the valence-band top, the formation energy came out at 0.83 eV at a charge of +1. Counted from the valence-band top, the runs put the level (+2/0) at 1.73 eV.", "N₂ and O₂ are taken as no richer than at 1000 K and 1 bar, and all else is at 0 K. With the Fermi level less than 0.59 eV above the valence-band top, or less than 1.52 eV below the conduction-band bottom, its energy is below zero, so it would form until it had pushed the Fermi level back.", "The level (+3/+2) lies inside r²SCAN's own valence band, and would leave the gap if it moved with that edge to HSE06's. By this method, the last hole at a charge of +3 is bound hardly more deeply, if at all, than one that traps itself in the perfect crystal, which gains 0.97 eV with its self-interaction avoided. So it may belong or pass to the host, and that charge may not be stable. Its structure at a charge of +1 isn't described here, and may differ by bonds that are broken or made. Each charge's spin was chosen in PBEsol, at a k-point that splits degenerate levels, so a higher one may be the true one. Only the nearest neighbours are listed, so longer bonds may be left out. An element's sites are numbered in the order in which the structure lists them. HSE06 often makes so wide a gap too narrow, by a few tenths of an eV or, in the widest, by over 2 eV, so levels may lie further from one edge or both than is given, and one just inside the true gap may be missed. The edges' error also passes into the formation energies of charged states, and of those with a shallow or localised carrier."]}, "run_times": {"this_property": ["Our DFT code, r²SCAN single point, 7 runs: from 17 s (32 atoms, 30 k-points) to 56 s (96 atoms, 1 k-point, spin-polarised) on 4 vCPUs (Intel Xeon), summing to 4.2 min.", "Our DFT code, HSE06 single point with band energies (32 atoms, 16 k-points, bands at 4 k-points): 2.1 min on 16 vCPUs (AMD EPYC).", "Our DFT code, r²SCAN single point with band energies (32 atoms, 60 k-points, bands at 4 k-points): 10 s on 16 vCPUs (AMD EPYC).", "Our DFT code, r²SCAN DFPT Γ-point phonons, permittivity and Born charges with their ground state (32 atoms, 30 k-points, further k-points of its own for the field's response): 86 s on 16 vCPUs (AMD EPYC).", "pydefect, finite-size charge corrections, 105 runs: 1 to 4 s each on 4 vCPUs, summing to 4.1 min.", "Its runs, timed or not, include those on the perfect crystal, and any on an element, but not those behind its hull of competing phases."]}}